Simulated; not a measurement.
{"formula": "CoIrAl2", "space_group": "Fm-3m", "property": "Bader charges", "method": {"name": "r²SCAN, with Bader's analysis of the density", "program": "our DFT code", "known_error": "In our tests on over 100 crystals, our DFT code's and VASP's mean charges of an element differed by 0.01 e in the median, and by about 0.3 e at most, in perchlorates, where our DFT code's match a calculation with all the electrons."}, "notes": ["A Bader charge is not an oxidation state: in a salt it's usually smaller, and in an alloy it also counts how the atoms share the space.", "Our own script averages the atoms' charges, and gives any maximum of the density on a bond between two like atoms of a non-metal or metalloid to those atoms.", "Electrons between the atoms, as in an electride, count as an atom's unless the density has a maximum there.", "The values leave out spin–orbit coupling.", "The remaining notes are on the crystal's structure and ground state.", "r²SCAN can give a metal moments that are too large, or that the real one lacks, and can choose the wrong order."], "structure": {"cell": {"a": 5.865}, "sites": [["Co", "4a", 0, 0, 0], ["Ir", "4b", 0.5, 0.5, 0.5], ["Al", "8c", 0.25, 0.25, 0.25]], "relaxed_in": "r²SCAN", "starting_structure": "a calculated one from the Materials Project"}, "values": {"mean_charges_e": {"Co": -0.81, "Ir": -3.54, "Al": 2.18}, "mean_basin_volumes_Å3": {"Co": 14.3, "Ir": 27.1, "Al": 4.5}}, "ground_state": {"method": "r²SCAN", "program": "our DFT code", "energy_above_hull_meV_per_atom": 0, "magnetic_order": "antiferromagnetic"}, "run_times": {"this_property": ["Our DFT code, r²SCAN single point with Bader charges (8 atoms, 2,048 k-points, spin-polarised): 23 s on 16 vCPUs (AMD EPYC)."]}}